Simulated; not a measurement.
{"film": "amorphous Sn–Zn oxide (Sn:Zn = 1:2)", "defect": "an oxygen vacancy", "series": "Oxygen vacancies in amorphous Sn–Zn oxide (Sn:Zn = 1:2), from site to site", "method": "Plane-wave PAW DFT in our DFT code, at the one k-point (¼, ¼, ¼) and at the film's own fixed lattice. r²SCAN found the structures, with the middle of a smooth cutoff at 330 eV in the searches and then at 540 eV. HSE06, DD-PBE0 and HISS are single points at those structures, at 510 eV. DD-PBE0 has 1/ε∞ = 0.269 of exact exchange, by the film's calculated ε∞, and HISS is a double range-separated hybrid. An even number of electrons was relaxed without spin, and then tested for a lower magnetic state in r²SCAN, but in the hybrids only at saddles with a narrow gap. \"HSE06, relaxed\" is no single point, but has each structure converged again in HSE06. At each charge DFT relaxed starting structures about the site, and for a full shell that stayed there a learned potential proposed more. The lowest form at the site was taken, which needn't be the lowest in the cell. Where hops were searched, it then settled, step by step, into any lower minimum that it reaches with its electrons kept, either over less than 0.2 eV or, if that minimum is no hop away, by a way no higher than its lowest hop. Values are for the settled form unless they say otherwise. A vacancy lies at that O site of the perfect film which is left over when all O are matched to those by the least movement, so it can move while trapped electrons stay on some of the same metals. An ionised one often settles at another site, and its main level then includes that move. Annealing, which wasn't done, would let an ionised one find lower sites and the glass close up further about it, and so raise its levels. Where no other start held two electrons, some moved metals or an O by 1 to 3 Å to make room for them, and how fast such a form arises is unknown. A formation energy has the Fermi level at the conduction edge, counts O from ½O₂ and H from ½H₂ at rest, and has Kumagai and Oba's correction for a charge's images. A level (q/q′) is the Fermi level at which those charges tie. Levels are counted from the same method's conduction edge in the perfect cell, with its atoms at rest, so a negative one is in the gap and a positive one in the band. That edge is at Γ, from a 2×2×2 mesh. Electrons that spread over more than a quarter of the atoms are the band's, and give no value. Atoms' shares and charges, lengths and harmonic wavenumbers are r²SCAN's. A free energy adds the ideal gas and three modes for each atom that comes or goes, and no other change in the film's vibrations or edges. To see whether the glass itself had relaxed, each full shell's form was undone, with any missing O put back in the best of up to 25 holes. A form one hop away wasn't, and may include such a gain. It's the end of one of the lowest few hops, and others may end lower. A metal counts as bonded to O and to H within 2.6 and 2.35 Å for Sn and 2.5 and 2.25 Å for Zn. A bond to O is broken or made if it passes that by 0.15 Å on both sides. Coordinates are in Å from the O, the vacant site, the H or the middle of two H.", "film's_making": "The film is modelled by 6 cubic and periodic cells of 154 atoms, with no surface and no hydrogen of their own. They're fully oxidised (Sn at +4, Zn at +2), so no cation dopes them, and they have no carriers. A learned potential cooled each from a melt, at 30 K/ps from 1,900 to 700 K, at no pressure. Its cations began mixed at random, and cells so small can't show whether they would separate. 1 more of this film's cells was dropped for beginning to crystallise. r²SCAN relaxed the cells to zero pressure, though a cube keeps a shear stress, mostly of 1 to 2 GPa, and aged them: it put a vacancy (neutral, and +2) or a proton at each O, or a hydride beside each metal atom, relaxed, undid that and relaxed again, and kept forms that were over 0.04 eV lower with no O–O or metal–metal bond. A wider search can still find lower ones. A sputtered or ALD film isn't made so, and its structure may differ.", "known_errors": "A random sample of defects was repeated, across some tens of amorphous oxides of In or Sn with various other cations. At the same structures, 34 r²SCAN levels differed in VASP by 0.03 eV, and 70 formation energies by 0.05 (root mean squares; 2 and 4% of the gap). From each method's conduction edge, 136 levels lay on average 0.53 eV higher in r²SCAN than in the RPA with G₀W₀'s edge, and 0.38 higher in HSE06 (20 and 14% of G₀W₀'s gap). DD-PBE0's and HISS's differed from the RPA's by 2 and 4% of it (root mean squares), though their gaps are 19 and 23% wider. None of those was a one-electron level, or that of a hydroxyl's own search. The following tests are of the same methods in amorphous In–Ga–Zn oxides, and not in this film. At 34 sites r²SCAN's search was repeated with twice the effort and another seed. Of their 60 forms, 49 kept their energy within 0.05 eV. Seven came out lower, by up to 0.4 eV (about 30% of r²SCAN's gap), and four higher, by up to 0.75. Forms in five compositions were relaxed again in cells eight times as large, in r²SCAN at the lower cutoff and with no new search. Some bare vacancies then gave their electrons to the band, and fell by 0.4 to 1.5 eV (30% of r²SCAN's gap or more), so the small cell can hold forms that a film wouldn't. They were all three neutral ones whose filled level lay within 0.3 eV of the conduction edge, three of 13 from there to 0.7, and seven of nine at +1 within 0.6, but none of 13 deeper forms. With electrons kept at the defect, 39 levels moved by 0.05 eV (root mean square; 4% of that gap), and 81 formation energies by 0.06, but 20 others, in which more than five atoms move over 0.5 Å, by 0.18 (15%). Where the ionised vacancy barely stays at its site, how far it settles depends on the search. ", "lab_check": "Nothing that this method gives for defects in this film has been checked against measurements. Against six measured amorphous oxides with Sn or Mg, HSE06's gaps were on average 31% too narrow, and HISS's and DD-PBE0's 12 and 15% off (root mean squares). What follows is of the same method in oxides of In, Ga and Zn alone. We found no measured thermodynamic level or formation energy of this defect in an amorphous film, so those and their trends with composition are unchecked. In crystalline ZnO, each method makes the vacancy deep, with no stable +1 charge, as is observed. Its filled level's depth there was 32% (1.0 eV) less than its absorption peak's energy in HSE06, which misses our bar of 0.8 eV, and 9 to 11% less in DD-PBE0 and HISS. With no bar set, 53 neutral vacancies' filled levels in amorphous InGaZnO₄ were compared with the mean optical depths of states in two sorts of transistor, which were put down to vacancies only by comparison with DFT. On average HSE06's were 17 and 31% too shallow, DD-PBE0's 36 and 13% too deep, and HISS's within 15%. HSE06's gap of amorphous InGaZnO₄ is 21% under measured ones, and DD-PBE0's and HISS's are 8 to 9% over.", "cell": {"atoms": "Sn22 Zn44 O88", "side_Å": 12.36, "film's_density_g/cm³": 5.98}, "site": "cell 1, site 77 (Sn2Zn), an O that was chosen at random, apart from its cell's others", "that_O_in_the_perfect_film": {"its_metals_(and_how_many_O_each_has)": "Sn at 1.99 Å (5 O), Zn at 2.01 Å (4 O), Sn at 2.02 Å (6 O)", "electron's_potential_energy_over_the_mean_at_O_eV": -0.13}, "cell's_gap_eV": {"r²SCAN": 1.38, "HSE06": 2.49, "DD-PBE0": 3.38, "HISS": 3.44, "HSE06, relaxed": 2.54}, "calculated_static_permittivity_in_the_correction": 14.5, "notes": ["At charge +1, the program warns of unconfirmed_state in r²SCAN, HSE06, DD-PBE0 and HISS.", "At charge +2, a plain relaxation, as the O left it, took the vacancy to another site, and lower than its form at the chosen site settled, so it settled from there instead."], "note_on_the_runs": "A run of rough relaxations has up to four, with the time of all and the steps of the longest.", "run_times": ["rough r²SCAN relaxations of a search, in our DFT code, 61 runs (153 to 154 atoms): 64 to 3,046 s each on 4 vCPUs (AMD EPYC, Intel Xeon).", "relaxations with a learned potential, and not DFT, 2 runs (153 atoms): 6 to 7 s each on one shared H100.", "r²SCAN relaxation and single point, in our DFT code, 6 runs (153 to 154 atoms): 152 to 1,022 s each on 8 vCPUs (AMD EPYC, Intel Xeon).", "single points in HSE06, DD-PBE0, HISS, with the search for lower states, in our DFT code, 5 runs (153 to 154 atoms): 35 to 138 s each on one H100.", "HSE06 relaxation and single point, in our DFT code, 5 runs (153 to 154 atoms): 20 to 56 s each on one H100.", "the molecule O₂ in each method, in our DFT code (2 atoms): 188 s on 8 vCPUs (Intel Xeon).", "r²SCAN force constants by finite differences, in our DFT code (154 atoms): 512 s on 8 vCPUs (Intel Xeon).", "single points in r²SCAN, HSE06, DD-PBE0, HISS, with the search for lower states, in our DFT code (154 atoms): 136 s on one H100.", "single points in HSE06, with the search for lower states, in our DFT code (154 atoms): 33 s on one H100."]}